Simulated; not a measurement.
{"formula": "Cs2Co2PaO6", "space_group": "P2_1/m", "property": "electric field gradients and quadrupole couplings", "method": {"name": "r²SCAN+U (U = 2.3 eV on Co)", "program": "dft", "known_error": "In our tests on 74 crystals, none a known magnet or with a U, 83 quadrupole couplings lay typically 10% from the measured ones, but small ones can be far off, and in four salts with nearly degenerate d orbitals Fe's Mössbauer splittings were mostly 1.6 to 3 times too large."}, "notes": ["The gradients are for atoms at rest. Vzz is the tensor's principal value of largest size. A coupling is the size of eQVzz/h, for the isotope's tabulated quadrupole moment Q (Stone, IAEA, INDC(NDS)-0833, 2021). A site's number counts its element's sites in the structure's order.", "Spin–orbit coupling is left out, which can move the gradients at and beside Pa. In our tests it moved some heavy elements' by next to nothing, and Bi's in Bi₂Se₃ by over half.", "The gradients are those of the magnetic state, whose order, uneven filling of the orbitals or slight distortion can give a site a gradient or an asymmetry that the structure's symmetry forbids. Where it makes a site's atoms differ, the largest is given. An NQR line leaves out the hyperfine field of that order, which would split it.", "The remaining notes are on the crystal's structure and ground state.", "Few compounds of Pa have been made, so a missing competing phase is likelier than usual.", "In our tests on oxides, the gap in r²SCAN with a U missed measured ones by 0.5 eV on average, and was about as often too wide as too narrow.", "r²SCAN+U can choose the wrong magnetic order, or give one to a crystal that really has none.", "With a U, an order of the d orbitals can distort a crystal far more than it really does."], "caution": "Some of these results are doubtful; see the notes after them.", "structure": {"cell": {"a": 7.311, "b": 6.125, "c": 9.542, "beta": 101.76}, "sites": [["Cs", "2e", 0.171, 0.25, 0.0354], ["Cs", "2e", 0.3208, 0.25, 0.4598], ["Co", "2e", 0.5595, 0.25, 0.8444], ["Co", "2e", 0.9393, 0.25, 0.6466], ["Pa", "2e", 0.7533, 0.25, 0.2511], ["O", "2e", 0.719, 0.25, 0.0107], ["O", "2e", 0.766, 0.25, 0.4781], ["O", "4f", 0.0437, 0.5029, 0.7415], ["O", "4f", 0.4761, 0.5013, 0.7649]], "relaxed_in": "r²SCAN+U (U = 2.3 eV on Co)", "starting_structure": "a calculated one from the Alexandria database"}, "values": {"sites": {"Cs1": {"Vzz_1e21_V_per_m2": 4.1, "asymmetry": 0.27, "isotope": "133Cs", "quadrupole_coupling_size_MHz": 0.34, "highest_NQR_line_MHz": 0.072}, "Cs2": {"Vzz_1e21_V_per_m2": -2.63, "asymmetry": 0.92, "isotope": "133Cs", "quadrupole_coupling_size_MHz": 0.218, "highest_NQR_line_MHz": 0.043}, "Co1": {"Vzz_1e21_V_per_m2": 8.81, "asymmetry": 0.03, "Vzz_axis": "at 89° to its shortest bond (to O)", "isotope": "59Co", "quadrupole_coupling_size_MHz": 89.5, "highest_NQR_line_MHz": 19.2}, "Co2": {"Vzz_1e21_V_per_m2": -3.54, "asymmetry": 0.34, "Vzz_axis": "at 86° to its shortest bond (to O)", "isotope": "59Co", "quadrupole_coupling_size_MHz": 36.0, "highest_NQR_line_MHz": 7.62}, "Pa": {"Vzz_1e21_V_per_m2": null}, "O1": {"Vzz_1e21_V_per_m2": 2.75, "asymmetry": 0.86, "isotope": "17O", "quadrupole_coupling_size_MHz": 1.7, "highest_NQR_line_MHz": 0.461}, "O2": {"Vzz_1e21_V_per_m2": 2.28, "asymmetry": 0.28, "isotope": "17O", "quadrupole_coupling_size_MHz": 1.41, "highest_NQR_line_MHz": 0.418}, "O3": {"Vzz_1e21_V_per_m2": 2.98, "asymmetry": 0.14, "isotope": "17O", "quadrupole_coupling_size_MHz": 1.85, "highest_NQR_line_MHz": 0.552}, "O4": {"Vzz_1e21_V_per_m2": 2.69, "asymmetry": 0.82, "isotope": "17O", "quadrupole_coupling_size_MHz": 1.66, "highest_NQR_line_MHz": 0.453}}}, "ground_state": {"method": "r²SCAN+U", "program": "dft", "energy_above_hull_meV_per_atom": 79, "magnetic_order": "ferrimagnetic"}, "notes_on_the_results": {"notes": ["In 10²¹ V/m², Vzz comes out as +10.8 (asymmetry 0.87) at Pa. That isn't given as a value, since the f shell may be partly filled, and this calculation can't be relied on for which of its orbitals are filled.", "By Löwdin's projections, Co1's d orbitals hold 6.98 electrons, and dxy + dx²−y² − (dxz + dyz)/2 − dz² is −0.39, with z along the axis of Vzz; Co2's d orbitals hold 7.23 electrons, and dxy + dx²−y² − (dxz + dyz)/2 − dz² is −0.74, with z along the axis of Vzz. These counts move charge from anions to cations, so they compare only between sites with like neighbours, and to about 0.03 electron. A positive imbalance makes Vzz more positive, but uneven p orbitals, which aren't counted, often outweigh it.", "Where the asymmetry is near 1, Vzz's sign and axis say little.", "The remaining notes are on the crystal's structure and ground state.", "The crystal's relaxation began in space group R-3m with 11 atoms in the primitive cell, and didn't keep that symmetry.", "The electrons with a U may settle in several states, and this is the lowest that a search found in this cell."]}, "run_times": {"this_property": ["r²SCAN+U single point with electric field gradients (22 atoms, 90 k-points, spin-polarised): 72 s on 16 vCPUs (Intel Xeon).", "r²SCAN+U single point (22 atoms, 90 k-points, spin-polarised): 1.8 min on 16 vCPUs (Intel Xeon).", "Together these used 47 vCPU-minutes."]}}